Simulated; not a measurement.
{"formula": "Rb6Br5F", "space_group": "C2/m", "property": "orbital make-up of the electronic states", "method": {"name": "r²SCAN+rVV10, with Löwdin's projections of the states", "program": "our DFT code", "known_error": "In our tests on 61 crystals, our DFT code and VASP agreed within 0.05 eV on a centre and 1 point on a share nine times in ten, but another choice of orbitals often changes a share by 10 to 60% of itself, and typically moves a centre by 0.1 eV, or by 0.3 for an early metal's d and 0.7 for a metal's p."}, "notes": ["Our DFT code projects the states on free atoms' orbitals, made orthogonal by Löwdin's method, and our own script averages over energy, so counts and shares are approximate.", "A shell's centre is the mean energy of the middle 80% of its filled states, over all its element's atoms, and its marks are the means around their 10% and 90% points. Its count includes its share of the bonds, so a formally empty shell has one too.", "What a shell has below the lowest energy that is counted, as in the 2s bands of N, O and F, is left out, so its count can be short.", "Energies are from the valence-band top, and states are counted down to −12 eV, or −17 for Rb 4p. A shell may have gaps between its marks, so its centre is a mean and needn't be a level. Weight in a distant band can pull a mark far out, and the centre too.", "The shares of the highest filled and the lowest empty state are means over any states that are degenerate with them. Those within 0.3 eV can differ, since a flatter band nearby can outweigh that state.", "These states are calculated without spin–orbit coupling, which would split Br 4p and Rb 4p.", "The remaining notes are on the crystal's structure and ground state.", "The gap of a halide in r²SCAN+rVV10 is typically 25 to 35% too narrow, by our tests."], "caution": "Some of these results are doubtful; see the notes after them.", "values": {"filled_shells": {"Rb 4p": {"electrons_per_atom": 6.0, "centre_eV": -8.82, "lower_mark_eV": -9.0, "upper_mark_eV": -8.7}, "Br 4p": {"electrons_per_atom": 5.8, "centre_eV": -0.47, "lower_mark_eV": -0.9, "upper_mark_eV": -0.1}, "F 2p": {"electrons_per_atom": 5.8, "centre_eV": -1.22, "lower_mark_eV": -1.3, "upper_mark_eV": -1.1}}, "shares_within_0.3_eV_of_the_valence_band_top_percent": {"Br 4p": 98, "the rest": 2}, "shares_within_0.3_eV_of_the_conduction_band_bottom_percent": {"Br 4p": 2, "the rest": 98}, "shares_of_the_highest_filled_state_percent": {"Br 4p": 99, "the rest": 1}, "shares_of_the_lowest_empty_state_percent": {"the rest": 100}}, "structure": {"cell": {"a": 8.159, "b": 14.104, "c": 8.118, "beta": 109.74}, "sites": [["Rb", "4i", 0.28, 0, 0.7324], ["Rb", "8j", 0.2268, 0.3492, 0.7299], ["Br", "2a", 0, 0, 0], ["Br", "4g", 0, 0.3238, 0], ["Br", "4h", 0, 0.1649, 0.5], ["F", "2d", 0, 0.5, 0.5]], "relaxed_in": "r²SCAN+rVV10", "starting_structure": "a calculated one from the Alexandria database"}, "ground_state": {"method": "r²SCAN+rVV10", "program": "our DFT code", "energy_above_hull_meV_per_atom": 43, "magnetic_order": "none"}, "notes_on_the_results": {"notes": ["The highest energy at which Rb 4p holds most of the states is −8.64 eV, and the next band begins 7.30 eV above that.", "The rest of the states lies in shells that aren't named, such as most elements' outer s, or in no orbital, as between the atoms. At the conduction-band bottom it is so large that the named shells are a poor description. Most metals' empty p shells aren't projected on, so their neighbours' counts and shares take in part of that weight."]}, "run_times": {"this_property": ["Our DFT code, r²SCAN+rVV10 single point with density of states (12 atoms, 4×4×4 k-mesh, 648-point k-mesh for the density of states): 49 s on 16 vCPUs (Intel Xeon)."]}}